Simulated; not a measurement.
{"material": "amorphous Sb₂₄Si₁₃Te₆₃", "family": "selector and phase-change alloys", "design": {"base": "Te", "second": "Sb", "second_percent": 24, "third": "Si", "third_percent": 13, "fourth": null, "fourth_percent": 0}, "nominal_atomic_percent": {"Sb": 24.0, "Si": 13.0, "Te": 63.0}, "method": "One cell of this glass, which learned potentials quenched from the melt and DFT then relaxed. One cell's values scatter about the glass's. The melts were cooled under a load, which was chosen to bring six trial glasses near their measured densities. So fast a quench leaves more disorder than a real glass has, and the composition may really crystallise or unmix. VASP then calculated the cells in r²SCAN+rVV10 at one k-point, without spin. A cell counts as relaxed if no force is over 0.15 eV/Å. A learned potential proposes how the ions follow a strain or a field, and directions in which it slides are pinned. That can leave one cell's modulus a fifth too high. The moduli are Voigt's averages, an upper bound. Neighbours are counted within 0.4 Å of the sum of their covalent radii but not across four-membered rings, and their means are over the atoms. The mean bond length averages each kind of bond's median. The formation energy is from the elements' crystals and molecules, whose runs had their own cutoff and k-meshes, with no correction. The electrons' responses are plain r²SCAN's. The spectrum is of independent electrons on a finer mesh, with the empty bands raised by HSE06's shift. Tauc's line is fitted where α is 100,000 to 400,000 per cm. The index is at 1550 nm, from that spectrum alone. The index leaves out the defects' absorption, below the Tauc gap or under 0.25 eV in r²SCAN. A nearly gapless cell's index can be a fifth from the others'.", "check_against_measurements": {"summary": "Against measurements on chalcogenide films and glasses, this method's mean error, and its root-mean-square error in a change, were: density 3% low and 4% (32 cases, and 1 with no value); Young's modulus 14% low and 20% (32 cases); index 7% high and 11% (18 cases); dielectric constant κ 4% high and 24% (8 cases, and 2 with no value); Tauc gap 22% low and 29% (27 cases). Over amorphous materials of all sorts, they were 1% high and 2% for 50 bond lengths, and 1% high and 13% for 53 coordination numbers. Between like materials the Tauc gap did no better than predicting no change. There were too few cases to judge dielectric constant κ. No formation energy or thermal conductivity was compared.", "properties": {"density": {"bar": "met", "least_change_taken_as_resolved": "10%"}, "Young's modulus": {"bar": "missed, with an error in a change of 20%, against a bar of 13% and 44% for predicting no change", "least_change_taken_as_resolved": "22%"}, "refractive index": {"bar": "missed, with an error in a change of 11%, against a bar of 3.5% and 22% for predicting no change", "least_change_taken_as_resolved": "13%"}, "mean bond length": {"bar": "missed, with an error in a change of 2.7% among films, against a bar of 2% and 22% for predicting no change", "least_change_taken_as_resolved": "4%"}, "mean coordination number": {"bar": "missed, with an error in a change of 13% (15% among films), against a bar of 10% and 69% for predicting no change", "least_change_taken_as_resolved": "17%"}}, "failed": {"Tauc gap, between like materials": "an error in a change of 29%, against a bar of 9% and 24% for predicting no change"}}, "atoms_in_the_cell": {"Sb": 24, "Si": 13, "Te": 63}, "density_g_per_cm3": 5.253, "youngs_modulus_gpa": 18.232, "mean_coordination": 2.6, "mean_bond_length_angstrom": 2.744, "formation_energy_ev_per_atom": 0.006, "bulk_modulus_gpa": 15.173, "shear_modulus_gpa": 7.014, "failures": [], "structure_from_the_learned_potential": {"cubic_cell_side_angstrom": 15.151, "positions_angstrom": {"Sb": [[3.305, 6.059, 0.661], [7.629, 5.326, 9.867], [4.715, 13.293, 14.428], [13.561, 13.057, 14.81], [11.138, 5.871, 7.784], [13.37, 13.161, 8.619], [13.683, 9.226, 8.93], [10.512, 13.778, 5.777], [11.661, 5.495, 1.085], [0.377, 3.714, 0.886], [5.524, 2.97, 0.562], [10.903, 11.559, 1.496], [5.898, 13.373, 7.568], [12.228, 1.704, 0.136], [5.6, 5.539, 3.766], [0.53, 7.728, 13.133], [6.885, 14.721, 2.64], [9.742, 2.968, 3.887], [8.462, 9.795, 6.951], [13.749, 6.992, 4.917], [3.743, 13.518, 10.362], [2.907, 14.911, 4.494], [10.099, 14.813, 10.319], [1.472, 2.648, 10.39]], "Si": [[7.299, 10.99, 0.069], [11.437, 8.744, 14.23], [3.782, 3.28, 9.235], [6.561, 0.637, 10.851], [8.303, 9.604, 13.611], [0.329, 11.681, 11.252], [4.764, 9.921, 6.019], [4.546, 5.31, 12.642], [11.8, 1.507, 7.7], [1.523, 11.752, 13.225], [1.766, 2.256, 6.591], [1.928, 7.814, 4.402], [3.909, 5.29, 10.419]], "Te": [[10.71, 9.15, 5.254], [4.777, 11.969, 4.441], [9.344, 0.859, 7.807], [6.922, 4.659, 12.805], [0.899, 1.804, 4.293], [4.4, 0.52, 12.179], [7.182, 9.485, 11.412], [1.21, 13.941, 14.41], [11.974, 3.59, 6.253], [7.786, 12.316, 5.712], [7.535, 3.428, 5.633], [2.58, 15.138, 7.297], [0.854, 9.99, 14.857], [8.13, 1.886, 1.556], [10.8, 4.858, 10.317], [0.97, 5.499, 4.36], [14.7, 6.925, 7.574], [13.223, 3.663, 2.584], [8.417, 10.528, 2.257], [12.502, 1.281, 10.1], [9.293, 7.409, 14.447], [0.782, 13.065, 4.216], [1.067, 9.463, 10.255], [10.693, 12.252, 8.186], [9.231, 7.539, 10.501], [8.599, 1.515, 11.977], [3.964, 7.624, 13.536], [0.941, 13.901, 10.221], [2.696, 8.643, 6.657], [14.539, 11.124, 7.056], [13.015, 11.726, 11.244], [13.352, 14.232, 2.312], [15.111, 9.244, 3.833], [15.017, 2.875, 8.087], [6.668, 8.568, 5.128], [4.046, 3.35, 2.956], [7.191, 13.393, 10.178], [4.347, 0.071, 1.42], [2.527, 11.444, 2.866], [4.861, 10.691, 0.521], [10.372, 3.685, 14.468], [11.899, 11.524, 4.282], [5.314, 10.672, 8.373], [12.859, 7.524, 12.563], [6.33, 0.625, 5.164], [1.396, 5.511, 10.543], [5.271, 6.921, 9.166], [5.943, 2.005, 8.793], [7.554, 13.331, 14.249], [14.411, 2.763, 13.706], [3.938, 7.975, 2.878], [0.333, 6.579, 0.679], [11.883, 14.778, 13.37], [8.433, 5.978, 6.911], [3.806, 11.291, 12.104], [6.482, 5.689, 1.057], [12.456, 9.137, 1.322], [3.478, 4.114, 6.859], [3.056, 3.661, 13.884], [10.449, 10.971, 13.441], [13.11, 15.106, 6.142], [10.646, 14.919, 2.222], [9.862, 5.704, 3.265]]}}, "structure_relaxed_by_dft": {"cubic_cell_side_angstrom": 15.298, "positions_angstrom": {"Sb": [[3.451, 6.132, 0.729], [7.852, 5.554, 9.858], [4.748, 13.443, 14.585], [13.637, 13.143, 14.72], [11.444, 5.929, 7.743], [13.415, 13.147, 8.743], [13.854, 9.118, 9.123], [10.603, 13.873, 5.921], [11.81, 5.398, 1.04], [0.435, 3.685, 0.616], [5.712, 3.029, 0.515], [10.886, 11.637, 1.682], [5.967, 13.553, 7.563], [12.442, 1.647, 0.09], [5.666, 5.456, 3.876], [0.546, 7.809, 13.346], [6.85, 14.867, 2.775], [9.86, 2.839, 3.922], [8.43, 10.021, 7.188], [13.907, 7.044, 4.918], [3.688, 13.57, 10.428], [2.764, 15.018, 4.593], [10.191, 15.091, 10.443], [1.562, 2.802, 10.561]], "Si": [[7.321, 11.054, 0.095], [11.509, 8.88, 14.428], [3.856, 3.424, 9.334], [6.544, 0.705, 10.873], [8.318, 9.69, 13.738], [0.32, 11.708, 11.345], [4.73, 10.029, 6.079], [4.714, 5.474, 12.702], [11.934, 1.52, 7.751], [1.497, 11.796, 13.331], [1.753, 2.372, 6.738], [1.969, 7.905, 4.436], [4.042, 5.453, 10.485]], "Te": [[10.581, 9.209, 5.392], [4.788, 12.005, 4.406], [9.466, 0.898, 7.86], [7.121, 4.923, 12.834], [0.901, 1.914, 4.421], [4.364, 0.469, 12.192], [7.207, 9.557, 11.526], [1.134, 13.997, 14.51], [12.225, 3.551, 6.263], [7.813, 12.414, 5.71], [7.575, 3.456, 5.594], [2.588, 0.091, 7.391], [0.79, 10.115, 15.028], [8.309, 1.73, 1.623], [11.052, 5.142, 10.339], [0.978, 5.58, 4.349], [14.999, 7.009, 7.536], [13.501, 3.621, 2.46], [8.384, 10.53, 2.315], [12.587, 1.381, 10.172], [9.387, 7.509, 14.525], [0.78, 13.019, 4.658], [1.122, 9.478, 10.381], [10.712, 12.324, 8.324], [9.387, 7.815, 10.537], [8.569, 1.582, 12.056], [4.059, 7.723, 13.723], [0.9, 13.987, 10.398], [2.622, 8.791, 6.718], [14.639, 11.098, 7.262], [13.136, 11.668, 11.327], [13.652, 14.277, 2.067], [15.274, 9.261, 3.72], [15.157, 2.921, 8.289], [6.671, 8.482, 5.565], [4.117, 3.325, 2.852], [7.23, 13.639, 10.18], [4.396, 0.137, 1.395], [2.407, 11.592, 2.965], [4.866, 10.861, 0.567], [10.398, 3.534, 14.733], [11.887, 11.514, 4.451], [5.304, 10.886, 8.413], [12.981, 7.616, 12.841], [6.211, 0.808, 5.196], [1.501, 5.665, 10.636], [5.393, 6.999, 9.09], [5.988, 2.137, 8.848], [7.605, 13.417, 14.451], [14.419, 3.022, 13.6], [4.01, 8.051, 2.966], [0.447, 6.564, 0.714], [11.841, 14.904, 13.466], [8.74, 6.069, 6.829], [3.792, 11.377, 12.242], [6.616, 5.748, 1.194], [12.493, 9.278, 1.4], [3.435, 4.274, 6.977], [3.339, 3.731, 13.987], [10.47, 11.079, 13.601], [13.208, 15.16, 6.266], [11.002, 15.151, 2.268], [10.082, 5.577, 3.255]]}}, "run_times": ["melt and quench on a learned NEP in LAMMPS, and an anneal on PET-MAD-S 1.6, 6 runs (100 atoms): 1,129 to 1,347 s each on 4 vCPUs (AMD EPYC).", "r²SCAN+rVV10 relaxation in VASP, 6 runs (100 atoms): 688 to 3,486 s each on 16 vCPUs (AMD EPYC, Intel Xeon).", "r²SCAN response to a field in VASP, 2 runs (100 atoms): 1,478 to 5,307 s each on 16 vCPUs (Intel Xeon).", "r²SCAN+rVV10 force constants in VASP, 2 runs (100 atoms): 516 to 671 s each on 16 vCPUs (Intel Xeon).", "r²SCAN+rVV10 elastic constants in VASP, 6 runs (100 atoms): 893 to 1,357 s each on 16 vCPUs (AMD EPYC, Intel Xeon).", "HSE06 levels in VASP, 4 runs (100 atoms): 194 to 293 s each on 16 vCPUs (AMD EPYC, Intel Xeon).", "r²SCAN optical spectrum in VASP, 4 runs (100 atoms): 605 to 1,374 s each on 16 vCPUs (AMD EPYC).", "r²SCAN response to a field in VASP, with no result, 2 runs: 8,704 to 9,411 s each on 16 vCPUs (AMD EPYC)."]}